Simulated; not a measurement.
{"formula": "La6RuIr2Au", "space_group": "R3", "property": "Mössbauer parameters", "of": {"nucleus": "193Ir"}, "method": {"name": "r²SCAN", "program": "dft", "known_error": "These runs use's own PAW data, which differ from the ground state's."}, "notes": ["Spin–orbit coupling is left out, which can move the gradients at and beside Ir and Au. In our tests it moved some heavy elements' by next to nothing, and Bi's in Bi₂Se₃ by over half."], "structure": {"cell": {"a": 7.287, "c": 20.135}, "sites": [["La", "9b", 0.0021, 0.3456, 0], ["La", "9b", 0.005, 0.6447, 0.1737], ["Ru", "3a", 0, 0, 0.5876], ["Ir", "3a", 0, 0, 0.418], ["Ir", "3a", 0, 0, 0.9239], ["Au", "3a", 0, 0, 0.0892]], "relaxed_in": "r²SCAN", "starting_structure": "a calculated one from the Alexandria database"}, "values": {"sites": {"Ir1": {"isomer_shift_mm_per_s": 3.42, "quadrupole_splitting_mm_per_s": -0.78, "Vzz_1e21_V_per_m2": -5.06, "asymmetry": 0, "Vzz_axis": "along c"}, "Ir2": {"isomer_shift_mm_per_s": 3.51, "quadrupole_splitting_mm_per_s": -1.54, "Vzz_1e21_V_per_m2": -10.0, "asymmetry": 0, "Vzz_axis": "along c"}}, "mean_isomer_shift_mm_per_s": 3.47}, "ground_state": {"method": "r²SCAN", "program": "dft", "energy_above_hull_meV_per_atom": 67, "magnetic_order": "none"}, "notes_on_the_results": {"notes": ["The parameters are for atoms at rest. Velocities are for the γ ray of 73 keV. The splitting has the sign of eQVzz, for the ground level's tabulated quadrupole moment Q of +751 mb (Stone, IAEA, INDC(NDS)-0833, 2021). A site's number counts its element's sites in the structure's order.", "By Löwdin's projections in the DFT code, Ir1's d orbitals hold 8.13 electrons, and dxy + dx²−y² − (dxz + dyz)/2 − dz² is +0.06, with z along the axis of Vzz; Ir2's d orbitals hold 8.15 electrons, and dxy + dx²−y² − (dxz + dyz)/2 − dz² is +0.01, with z along the axis of Vzz. These counts move charge from anions to cations, so they compare only between sites with like neighbours, and to about 0.03 electron. A positive imbalance makes Vzz more positive, but uneven p orbitals, which aren't counted, often outweigh it.", "The isomer shift is against Ir metal, from the density at the nucleus by a straight line that is fitted to the measured shifts of 7 sites. So few sites make the known error itself unsure, and five of them are complex ions, which we calculated in salts of our own choice."]}, "run_times": {"this_property": ["r²SCAN single point with electric field gradients (10 atoms, 11×11×11 k-mesh): 1.9 min on 16 vCPUs (Intel Xeon).", "r²SCAN single point with electric field gradients on a coarser k-mesh as a check (10 atoms, 9×9×9 k-mesh): 5.2 min on 4 vCPUs (Intel Xeon).", "r²SCAN single point (10 atoms, 324 k-points): 21 s on 16 vCPUs (AMD EPYC).", "Together these used 56 vCPU-minutes."]}}